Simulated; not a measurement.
{"formula": "Ho2Rh3Sn5", "space_group": "Cmc2_1", "property": "Mössbauer parameters", "of": {"nucleus": "119Sn"}, "method": {"name": "r²SCAN", "program": "our DFT code", "known_error": "In our tests its isomer shifts missed 27 measured ones by 0.12 mm/s on average, and its splittings were typically a quarter off, and too large for tin(II)."}, "notes": ["The parameters are for atoms at rest. Velocities are for the γ ray of 23.87 keV. The splitting has the sign of eQVzz, for the excited level's tabulated quadrupole moment Q of −132 mb (Stone, IAEA, INDC(NDS)-0833, 2021). A site's number counts its element's sites in the structure's order.", "The isomer shift is against CaSnO₃ or SnO₂, from the density at the nucleus by a straight line that is fitted to the measured shifts of 27 sites. How well it ranks similar crystals hasn't been tested. Any hyperfine field from the 4f moments of Ho is left out.", "Spin–orbit coupling is left out, which can move the gradients at and beside Sn. In our tests it moved some heavy elements' by next to nothing, and Bi's in Bi₂Se₃ by over half.", "Where the asymmetry is near 1, the signs and Vzz's axis say little.", "The remaining notes are on the crystal's structure and ground state.", "Ho is calculated as trivalent, with its 4f electrons held in the core, so their moment and levels are left out. Its PAW file is pslibrary's, regenerated with an added f projector that was set by agreement with VASP.", "The ground state's values with spin–orbit coupling are our DFT code's without it, plus the changes that VASP finds in r²SCAN, since our DFT code can't add it with our PAW files that hold 4f electrons in the core."], "structure": {"cell": {"a": 4.389, "b": 26.331, "c": 7.206}, "sites": [["Ho", "4a", 0, 0.0247, 0], ["Ho", "4a", 0, 0.3287, 0.0241], ["Rh", "4a", 0, 0.1064, 0.7463], ["Rh", "4a", 0, 0.2775, 0.5313], ["Rh", "4a", 0, 0.4498, 0.7772], ["Sn", "4a", 0, 0.0963, 0.3757], ["Sn", "4a", 0, 0.2053, 0.8159], ["Sn", "4a", 0, 0.2099, 0.245], ["Sn", "4a", 0, 0.3801, 0.4936], ["Sn", "4a", 0, 0.4528, 0.1612]], "relaxed_in": "r²SCAN", "starting_structure": "a calculated one from the Materials Project"}, "values": {"sites": {"Sn1": {"isomer_shift_mm_per_s": 1.85, "quadrupole_splitting_mm_per_s": -1.76, "Vzz_1e21_V_per_m2": 21.2, "asymmetry": 0.07, "Vzz_axis": "at 84° to its shortest bond (to Rh)"}, "Sn2": {"isomer_shift_mm_per_s": 1.71, "quadrupole_splitting_mm_per_s": -0.59, "Vzz_1e21_V_per_m2": 7.1, "asymmetry": 0.18, "Vzz_axis": "towards a neighbouring Rh"}, "Sn3": {"isomer_shift_mm_per_s": 1.87, "quadrupole_splitting_mm_per_s": -1.03, "Vzz_1e21_V_per_m2": 12.2, "asymmetry": 0.37, "Vzz_axis": "at 87° to its shortest bond (to Rh)"}, "Sn4": {"isomer_shift_mm_per_s": 1.85, "quadrupole_splitting_mm_per_s": 1.0, "Vzz_1e21_V_per_m2": 10.5, "asymmetry": 0.99}, "Sn5": {"isomer_shift_mm_per_s": 1.61, "quadrupole_splitting_mm_per_s": -0.52, "Vzz_1e21_V_per_m2": 6.24, "asymmetry": 0.08, "Vzz_axis": "along c (towards a neighbouring Rh)"}}, "mean_isomer_shift_mm_per_s": 1.78}, "ground_state": {"method": "r²SCAN", "program": "our DFT code", "energy_above_hull_meV_per_atom": 0, "magnetic_order_without_4f_moments": "none"}, "notes_on_the_results": {"notes": ["At Sn4 the asymmetry is so near 1 that the quadrupole splitting and Vzz have no sign.", "By Löwdin's projections, Sn1's valence shell holds 1.36 s and 2.73 p electrons, of which the p orbital along the axis of Vzz holds 0.77 electrons, and the two across it 0.98 each on average; Sn3's valence shell holds 1.37 s and 2.69 p electrons, of which the p orbital along the axis of Vzz holds 0.81 electrons, and the two across it 0.94 each on average; Sn4's valence shell holds 1.40 s and 2.61 p electrons, of which the p orbital along the axis of Vzz holds 0.94 electrons, and the two across it 0.83 each on average. These counts move charge from anions to cations, so they compare only between sites with like neighbours, and to about 0.03 electron. In our tests such counts followed large changes of a gradient, but not always those of about 10%. In a few test crystals an s electron was worth about +3.6 mm/s of shift, and a p electron −0.4."]}, "run_times": {"this_property": ["Our DFT code, r²SCAN single point with electric field gradients, 2 runs (20 atoms): 52 s (288 k-points) and 83 s (450 k-points) on 16 vCPUs (AMD EPYC).", "Our DFT code, r²SCAN single point (20 atoms, 288 k-points): 59 s on 16 vCPUs (AMD EPYC).", "Together these used 52 vCPU-minutes."]}}